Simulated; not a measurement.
{"formula": "BiCuOS", "space_group": "P4/nmm", "property": "orbital make-up of the electronic states", "method": {"name": "r²SCAN, with Löwdin's projections of the states", "program": "our DFT code", "known_error": "In our tests on 61 crystals, our DFT code and VASP agreed within 0.05 eV on a centre and 1 point on a share nine times in ten, but another choice of orbitals often changes a share by 10 to 60% of itself, and typically moves a centre by 0.1 eV, or by 0.3 for an early metal's d and 0.7 for a metal's p."}, "notes": ["Our DFT code projects the states on free atoms' orbitals, made orthogonal by Löwdin's method, and our own script averages over energy, so counts and shares are approximate.", "A shell's centre is the mean energy of the middle 80% of its filled states, over all its element's atoms, and its marks are the means around their 10% and 90% points. Its count includes its share of the bonds, so a formally empty shell has one too.", "What a shell has below the lowest energy that is counted, as in the 2s bands of N, O and F, is left out, so its count can be short.", "Energies are from the valence-band top, and states are counted down to −12 eV, or −17 for Bi 6s. A shell may have gaps between its marks, so its centre is a mean and needn't be a level. Weight in a distant band can pull a mark far out, and the centre too.", "The shares of the highest filled and the lowest empty state are means over any states that are degenerate with them. Those within 0.3 eV can differ, since a flatter band nearby can outweigh that state.", "The rest of the states lies in shells that aren't named, such as most elements' outer s, or in no orbital, as between the atoms. Most metals' empty p shells aren't projected on, so their neighbours' counts and shares take in part of that weight.", "These states are calculated without spin–orbit coupling, which would split Bi 6p, and could mix or swap the make-up of the band edges.", "The remaining notes are on the crystal's structure and ground state.", "The ground state's two gaps alone don't show whether spin–orbit coupling has inverted the bands.", "r²SCAN puts Cu's and Ag's filled d levels too high, so such a compound's gap is typically 0.6 to 1.1 eV too narrow, and can close.", "With spin–orbit coupling a gap in r²SCAN is usually too narrow, unless the bands are inverted, so it needn't be nearer the real one than the gap without."], "values": {"filled_shells": {"Bi 6s": {"electrons_per_atom": 1.8, "centre_eV": -10.33, "lower_mark_eV": -12.2, "upper_mark_eV": -3.2}, "Bi 6p": {"electrons_per_atom": 1.5, "centre_eV": -5.37, "lower_mark_eV": -7.0, "upper_mark_eV": -2.2}, "Cu 3d": {"electrons_per_atom": 9.8, "centre_eV": -2.01, "lower_mark_eV": -3.9, "upper_mark_eV": -0.7}, "O 2p": {"electrons_per_atom": 4.9, "centre_eV": -4.78, "lower_mark_eV": -7.9, "upper_mark_eV": -3.0}, "S 3p": {"electrons_per_atom": 5.0, "centre_eV": -3.73, "lower_mark_eV": -6.1, "upper_mark_eV": -0.6}}, "shares_within_0.3_eV_of_the_valence_band_top_percent": {"Cu 3d": 48, "S 3p": 43, "Bi 6p": 3, "O 2p": 2, "Bi 6s": 1, "the rest": 2}, "shares_within_0.3_eV_of_the_conduction_band_bottom_percent": {"Bi 6p": 59, "S 3p": 8, "Cu 3d": 4, "O 2p": 4, "Bi 6s": 3, "the rest": 23}, "shares_of_the_highest_filled_state_percent": {"S 3p": 47, "Cu 3d": 46, "O 2p": 2, "Bi 6p": 2, "Bi 6s": 2, "the rest": 2}, "shares_of_the_lowest_empty_state_percent": {"Bi 6p": 60, "Bi 6s": 8, "O 2p": 5, "S 3p": 3, "the rest": 24}}, "structure": {"origin_choice": 2, "cell": {"a": 3.858, "c": 8.624}, "sites": [["Bi", "2c", 0.25, 0.25, 0.3525], ["Cu", "2a", 0.75, 0.25, 0], ["O", "2b", 0.75, 0.25, 0.5], ["S", "2c", 0.25, 0.25, 0.8353]], "relaxed_in": "r²SCAN", "starting_structure": "a calculated one, made by putting other elements into a structure from the Materials Project or the Crystallography Open Database and relaxing it with the learned potential PET-OMat"}, "ground_state": {"method": "r²SCAN", "program": "our DFT code", "energy_above_hull_meV_per_atom": 0, "magnetic_order": "none"}, "run_times": {"this_property": ["Our DFT code, r²SCAN single point with density of states (8 atoms, 256 k-points, 1,372-point k-mesh for the density of states): 9 s on 16 vCPUs (AMD EPYC)."]}}